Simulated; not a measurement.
{"formula": "BaTi3Nb4O17", "space_group": "Cmcm", "property": "large polarons", "method": {"name": "r²SCAN, by Fröhlich's model and Feynman's solution of it, from the band masses, the Born charges and the vibrations at Γ", "program": "dft", "known_error": "In our tests on six simple semiconductors and halides, the electrons' coupling lay within 20% of the value that follows from measurements in five (listed by Devreese, arXiv:cond-mat/0004497) and was half of it in CuCl (whose measured phonon we took from memory), and holes, edges of d or f bands and compounds of Pb, Bi or Po weren't tested."}, "notes": ["Masses are in electron masses, at the polar phonons' energy from each band edge, and α is the Fröhlich coupling. The model leaves out short-range forces, which can trap a carrier whatever its α.", "Here k is in the reciprocal vectors of the cell that is given.", "The remaining notes are on the crystal's structure and ground state.", "The gap in r²SCAN is typically 20 to 30% too narrow, by our tests."], "caution": "Some of these results are doubtful; see the notes after them.", "structure": {"cell": {"a": 6.643, "b": 8.989, "c": 21.179}, "sites": [["Ba", "4c", 0, 0.476, 0.25], ["Ti", "4a", 0, 0, 0], ["Ti", "8f", 0, 0.3868, 0.5563], ["Nb", "8f", 0, 0.1557, 0.6596], ["Nb", "8f", 0, 0.2355, 0.1052], ["O", "4c", 0, 0.7973, 0.25], ["O", "8f", 0, 0.0482, 0.1633], ["O", "8f", 0, 0.1674, 0.5628], ["O", "8f", 0, 0.3849, 0.6398], ["O", "8f", 0, 0.394, 0.043], ["O", "16h", 0.1949, 0.1115, 0.0506], ["O", "16h", 0.2034, 0.3181, 0.158]], "relaxed_in": "r²SCAN", "starting_structure": "a calculated one from the Open Quantum Materials Database"}, "values": {"electron_frohlich_coupling": null, "electron_polaron_binding_meV": null, "electron_polaron_mass_m_e": null, "hole_frohlich_coupling": null, "hole_polaron_binding_meV": null, "hole_polaron_mass_m_e": null, "mean_longitudinal_polar_phonon_meV": null}, "ground_state": {"method": "r²SCAN", "program": "dft", "energy_above_hull_meV_per_atom": 15, "magnetic_order": "none"}, "notes_on_the_results": {"notes": ["A vibration at Γ is imaginary, at 22i cm⁻¹, so the crystal would distort. That vibration's kinetic energy is 68% Ti and 23% Ba.", "ε∞ is 5.44. What follows is for the undistorted crystal, and leaves out any vibration that stays imaginary with the long wave's own field. By the others, 1/ε∞ − 1/ε₀, as a mean over directions, is 0.181. The longitudinal polar modes that screen most lie between 38 and 103 meV. Of all this, only ε∞ counts as a value.", "Electrons, at the zone-boundary point k = (0.5, 0.5, 0): the conductivity mass is 1.7, and α uses ⟨√m⟩² = 3.0, over 2 bands. Summed over the polar modes, α is 4.46, and with a mean phonon of 73 meV the length √(ħ/2mω) is 4.2 Å. The polaron is bound by 347 meV, and its mass is 25. With the band's anisotropy, the coupling is taken to add to the polaron's mass as α = 7.02 would in a round band. The bands' mixing, which is left out, would make the polaron heavier. By direction and band, the masses run from about 0.62 to 66 or more, so one mass stands for them only roughly. The polaron's mass is unsure, since at so strong a coupling it rises steeply with any error in α, and the carrier may trap itself. None of these numbers for the electrons counts as a value, since the crystal would distort.", "Holes, at Γ: their bands are flat in some direction, so they have no mass, and the model doesn't apply."]}, "run_times": {"this_property": ["r²SCAN DFPT Γ-point phonons, permittivity and Born charges with their ground state (50 atoms, 24 k-points, further k-points of its own for the field's response): 7.0 min on 16 vCPUs (Intel Xeon).", "r²SCAN DFPT Γ-point phonons with their ground state (50 atoms, 96 k-points): 13 min on 16 vCPUs (AMD EPYC).", "r²SCAN single point with band energies, 2 runs (50 atoms, 16 k-points): 33 s (bands at 56 k-points) and 70 s (bands at 91 k-points) on 16 vCPUs (Intel Xeon).", "Together these used 5.9 vCPU-hours."]}}